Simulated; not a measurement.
{"material": "amorphous Al₃₉Hf₂₅Sr₂₁Y₁₅ oxide", "nominal_atomic_percent": {"Al": 15.48, "Hf": 9.92, "O": 60.32, "Sr": 8.33, "Y": 5.95}, "how_its_cells_were_made": "The learned potential PET-MAD-S 1.6 cooled 6 melts of about 101 atoms (starting temperature 4100 to 4400 K) at 90 to 98 K/ps, with its pressure corrected to DFT's, to 45% of their starting temperature, and then to 300 K in a few ps. VASP, in r²SCAN+rVV10 without spin, then relaxed each glass's atoms and volume at 0 K. Springs kept the hot anions from pairing. So fast a quench leaves more disorder than a real glass has, and the composition may really crystallise or unmix.", "cell": "Number 6 of 6. One cell's values scatter about the glass's.", "atoms_in_the_cell": {"Al": 16, "Hf": 10, "O": 61, "Sr": 8, "Y": 6}, "structure": {"method": "A learned potential's quench, last relaxed in r²SCAN+rVV10 by our DFT code.", "cubic_cell_side_angstrom": 11.005, "positions_angstrom": {"Al": [[5.37, 2.13, 10.86], [3.71, 8.03, 0.98], [8.51, 4.6, 7.4], [7.55, 2.15, 5.02], [7.12, 7.27, 7.99], [6.43, 7.05, 4.81], [4.67, 7.14, 9.51], [6.12, 3.79, 2.38], [5.9, 8.84, 2.82], [1.87, 9.52, 2.94], [5.88, 4.51, 9.17], [0.68, 3.74, 2.59], [8.99, 7.62, 3.7], [3.97, 9.17, 5.11], [5.4, 0.45, 5.27], [4.37, 10.83, 1.08]], "Hf": [[10.03, 9.71, 1.29], [5.36, 3.92, 5.86], [1.43, 4.12, 5.48], [9.03, 4.65, 3.47], [10.13, 6.98, 8.85], [8.48, 9.86, 9.51], [2.14, 0.22, 6.05], [2.31, 6.18, 7.83], [1.52, 1.68, 0.61], [3.32, 4.84, 0.43]], "O": [[9.75, 5.81, 7.3], [3.44, 3.57, 5.5], [5.09, 0.4, 10.55], [0.45, 0.04, 0.53], [2.85, 9.27, 6.46], [0.53, 10.46, 6.9], [5.14, 5.63, 10.35], [5.4, 7.82, 1.49], [0.84, 1.99, 2.57], [5.24, 5.72, 5.02], [9.04, 8.0, 1.9], [0.92, 7.61, 8.06], [9.58, 5.93, 10.4], [1.17, 10.54, 4.22], [10.17, 8.75, 10.27], [0.61, 8.76, 2.06], [1.98, 4.51, 3.51], [5.46, 9.86, 5.96], [1.58, 4.23, 7.53], [5.98, 3.12, 4.03], [3.25, 0.82, 7.62], [4.96, 8.03, 4.12], [9.07, 3.37, 8.47], [3.79, 0.14, 4.59], [6.92, 0.47, 4.38], [6.57, 3.07, 9.92], [1.21, 2.02, 5.71], [2.53, 8.33, 4.09], [9.65, 8.63, 5.06], [10.71, 3.7, 4.41], [3.2, 9.58, 1.68], [7.32, 8.62, 3.82], [3.66, 8.35, 10.27], [8.86, 1.19, 5.93], [10.21, 4.29, 1.84], [4.52, 4.51, 2.11], [1.39, 1.82, 9.62], [3.27, 1.16, 1.31], [8.15, 10.41, 0.42], [7.81, 6.2, 4.1], [8.65, 8.13, 8.28], [10.25, 6.3, 3.58], [4.12, 6.9, 7.89], [6.25, 7.92, 9.36], [2.45, 5.57, 9.76], [7.16, 5.48, 8.32], [6.1, 2.26, 1.45], [3.96, 3.11, 10.46], [7.55, 4.67, 1.88], [5.88, 1.84, 6.21], [1.67, 3.8, 0.98], [2.84, 6.6, 1.51], [8.51, 2.5, 3.51], [7.64, 3.81, 6.04], [7.19, 10.34, 8.04], [9.49, 10.92, 2.77], [9.59, 0.32, 9.06], [5.65, 10.45, 2.22], [1.95, 6.17, 5.75], [6.9, 7.67, 6.36], [4.88, 3.96, 7.86]], "Sr": [[10.71, 1.88, 7.72], [8.94, 3.67, 10.87], [7.44, 1.67, 8.07], [3.49, 2.4, 3.33], [0.15, 6.55, 1.3], [7.39, 6.81, 0.56], [1.0, 10.09, 9.29], [4.78, 9.94, 8.35]], "Y": [[7.87, 9.76, 5.84], [0.74, 8.42, 5.69], [10.47, 1.25, 4.22], [3.0, 2.79, 8.45], [3.4, 6.22, 3.79], [7.51, 0.67, 2.27]]}}, "density": {"method": "The volume that VASP's r²SCAN+rVV10 gave after the learned potential's quench.", "known_error": "It was 4% from the measured density (root mean square) in 45 oxide glasses and dense films.", "g_per_cm3": 5.52}, "thermal_conductivity": {"method": "Calculated by the harmonic theory of Allen and Feldman, in r²SCAN+rVV10 without spin, by our plane-wave PAW DFT code. That relaxed the cell's atoms again at its volume, to 0.003 eV/Å, and found its force constants by perturbation theory, at 500 eV and Γ. They were interpolated to 4×4×4 wavevectors, with the long-ranged forces of the Born charges. A mode's diffusivity sums its couplings to the others by the heat flux, and we gave that sum's delta function a Gaussian's standard deviation of 1.1 meV, which is four spacings of the lower half of the modes. The modes have Bose–Einstein statistics, and the structure is frozen at every temperature. Anharmonicity, the long free paths of sound waves, any electrons' heat and a film's interfaces are left out.", "known_error": "It usually reads low, and it failed its check on films. For about 55 bulk oxide glasses at room temperature, it gave a median 0.8 of the measured value, and 0.65 to 1.1 for eight in ten. About a quarter of those were measured as diffusivities, which we multiplied by our own heat capacities. For 19 oxide and nitride films the median was 0.8 too, but that range was 0.5 to 1.6, and it predicted the changes between one laboratory's films no better than assuming none. In–Zn and In–Ga–Zn oxides read 0.45 to 0.75, and no oxide of Hf or Zr could be checked. Other temperatures are nearly unchecked, and the cold values can be much lower still, as Si₃N₄'s was at 100 K.", "at_300_k_w_per_m_k": 0.769, "along_x_y_and_z_at_300_k_w_per_m_k": [0.71, 0.808, 0.789], "by_temperature_w_per_m_k": {"100 K": 0.384, "150 K": 0.529, "200 K": 0.635, "250 K": 0.713, "300 K": 0.769, "400 K": 0.841, "500 K": 0.882, "600 K": 0.906}}, "dielectric_response": {"method": "Perturbation theory in r²SCAN+rVV10 by our DFT code, on a shifted 2×2×2 mesh, with the ions' part from the harmonic modes at Γ. One soft mode can dominate that part in a cell.", "known_error": "These weren't themselves checked against measurements. In 356 oxide cells both constants were a median 2% above those of a method in VASP, whose static constant erred by about 25% against measured oxides. That one was 1.6 to 1.8 times too high for five of nine films with much La or Zr, and only 0.4 to 0.6 of the four highest measured constants, those of Nb₂O₅, SrTa₂O₆, LaLuO₃ and a bismuth borate.", "electronic_dielectric_constant": 3.43, "static_dielectric_constant": 13.3, "mean_born_charges_e": {"Al": 2.73, "Hf": 4.55, "O": -2.16, "Sr": 2.5, "Y": 3.76}}, "run_times": ["r²SCAN+rVV10 relaxation, perturbation theory with a field and Allen–Feldman sums in our DFT code (101 atoms): 789 s on 16 vCPUs (AMD EPYC)."]}